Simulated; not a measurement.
{"formula": "Ni7Pt5", "space_group": "P1", "property": "orbital make-up of the electronic states", "method": {"name": "r²SCAN, with Löwdin's projections of the states", "program": "our DFT code", "known_error": "In our tests on 61 crystals, our DFT code and VASP agreed within 0.05 eV on a centre and 1 point on a share nine times in ten, but another choice of orbitals often changes a share by 10 to 60% of itself, and typically moves a centre by 0.1 eV, or by 0.3 for an early metal's d and 0.7 for a metal's p."}, "notes": ["Our DFT code projects the states on free atoms' orbitals, made orthogonal by Löwdin's method, and our own script averages over energy, so counts and shares are approximate.", "A shell's centre is the mean energy of the middle 80% of its filled states, over all its element's atoms, and its marks are the means around their 10% and 90% points. Its count includes its share of the bonds, so a formally empty shell has one too.", "Energies are from the Fermi level, and states are counted down to −12 eV. A shell may have gaps between its marks, so its centre is a mean and needn't be a level. Weight in a distant band can pull a mark far out, and the centre too.", "Densities of states are of both spins, and are converged to about 5%, except beside narrow peaks and in dips. Those at the Fermi level are averaged over about 0.1 eV, so beside a steep edge they take in its tail.", "The rest of the states lies in shells that aren't named, such as most elements' outer s, or in no orbital, as between the atoms. Most metals' empty p shells aren't projected on, so their neighbours' counts and shares take in part of that weight.", "These states are calculated without spin–orbit coupling, which would split Pt 5d.", "The remaining notes are on the crystal's structure and ground state.", "Another structure of this formula, one from Alexandria in space group P2, lies 15 meV per atom below the crystal.", "r²SCAN can give a metal moments that are too large, or that the real one lacks, and can choose the wrong order."], "values": {"filled_shells": {"Ni 3d": {"electrons_per_atom": 8.7, "centre_eV": -2.19, "lower_mark_eV": -4.3, "upper_mark_eV": -0.7}, "Pt 5d": {"electrons_per_atom": 9.0, "centre_eV": -3.78, "lower_mark_eV": -6.1, "upper_mark_eV": -1.0}}, "states_at_the_fermi_level_per_eV_per_atom": 0.79, "mean_states_per_eV_per_atom_in_ranges_from_the_fermi_level": {"−1.5 to 0 eV": 1.59, "−0.3 to 0 eV": 0.91, "0 to 0.3 eV": 0.89, "0 to 1.5 eV": 0.64}, "shares_at_the_fermi_level_percent": {"Ni 3d": 64, "Pt 5d": 25, "the rest": 11}, "states_at_the_fermi_level_per_eV_per_atom_of_its_element": {"Ni 3d": 0.87, "Pt 5d": 0.48}}, "structure": {"cell": {"a": 5.287, "b": 5.856, "c": 5.878, "alpha": 72.14, "beta": 63.66, "gamma": 76.92}, "sites": [["Ni", "1a", 0, 0, 0], ["Ni", "1a", 0.0816, 0.3157, 0.1751], ["Ni", "1a", 0.243, 0.9946, 0.5149], ["Ni", "1a", 0.3234, 0.3248, 0.6728], ["Ni", "1a", 0.4146, 0.661, 0.8407], ["Ni", "1a", 0.754, 0.9915, 0.5081], ["Ni", "1a", 0.8397, 0.319, 0.6703], ["Pt", "1a", 0.1601, 0.6531, 0.3368], ["Pt", "1a", 0.4914, 0.0053, 0.9863], ["Pt", "1a", 0.5862, 0.3086, 0.1813], ["Pt", "1a", 0.6562, 0.6553, 0.3575], ["Pt", "1a", 0.9278, 0.6622, 0.8376]], "relaxed_in": "r²SCAN", "starting_structure": "a calculated one from the Alexandria database"}, "ground_state": {"method": "r²SCAN", "program": "our DFT code", "energy_above_hull_meV_per_atom": 39, "magnetic_order": "ferromagnetic"}, "notes_on_the_results": {"notes": ["Within 1.5 eV of the Fermi level the density of states, per eV and atom and averaged over about 0.1 eV, is highest (2.28) at −1.20 eV. Within 1.5 eV of the Fermi level it is lowest (0.28) at the upper end of that range."]}, "run_times": {"this_property": ["Our DFT code, r²SCAN single point with density of states (12 atoms, 392 k-points, 2,184-point k-mesh for the density of states, spin-polarised): 17 min on 16 vCPUs (Intel Xeon)."]}}